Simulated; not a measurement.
{"formula": "MnS", "space_group": "Fm-3m", "property": "the thermal expansion, the Grüneisen parameter, and the volume and bulk modulus when warm", "method": {"name": "quasi-harmonic phonons, starting from the crystal as relaxed in r²SCAN", "program": "The DFT code; the learned potential PET-OMat", "settings": {"functional": "PBEsol", "axes": false}, "run_in": "PBEsol", "in_general": "Phonons at a few wavevectors are calculated with the crystal pulled and pushed, after relaxing it in the chosen functional. Grüneisen's relation gives the expansion, at the volume of 0 K. Further anharmonicity and magnetic disorder are left out. For 50 simple crystals at 300 K, PBEsol and r²SCAN were typically 5–10% off measurement, and one time in ten a quarter off (Adachi, 2009; Corruccini and Gniewek, 1961; others). The DFT code gives the forces and stresses. Our own scripts take the compliance and the phonons by finite differences, and sum over the modes. Learned potentials, on structures that they relaxed, usually guide the choice of wavevectors and swelling."}, "structure": {"cell": {"a": 5.169}, "sites": [["Mn", "4a", 0, 0, 0], ["S", "4b", 0.5, 0.5, 0.5]], "relaxed_in": "r²SCAN", "starting_structure": "a measured one from the Crystallography Open Database"}, "values": {"mean_linear_thermal_expansion_at_300_K_by_PBEsol_in_10⁻⁶/K": null, "mean_linear_thermal_expansion_from_300_to_1000_K_by_PBEsol_in_10⁻⁶/K": null, "mean_Grüneisen_parameter_at_300_K_by_PBEsol": null, "thermal_pressure_coefficient_at_300_K_by_PBEsol_in_MPa/K": null, "Reuss_bulk_modulus_at_300_K_by_PBEsol_in_GPa": null, "heat_capacity_at_constant_pressure_at_300_K_by_PBEsol_in_J/(K·mol_of_atoms)": null, "volume_at_300_K_with_vibrations_by_PBEsol_in_Å³_per_atom": null, "mean_linear_thermal_expansion_at_300_K_in_the_full_quasi-harmonic_approximation_by_PBEsol_in_10⁻⁶/K": null, "share_of_the_positive_part_of_the_expansion_at_300_K_that_modes_with_a_negative_Grüneisen_parameter_cancel_by_PBEsol_in_%": null}, "notes_on_the_results": {"notes": ["Thermal expansion, quasi-harmonic to first order, in the DFT code with PBEsol, after relaxing the crystal again in that method, to 15.93 Å³ per atom. Its largest moment there is 3.95 μB, where r²SCAN gave 4.30. The expansion isn't settled, since the crystal is unstable near the volume that zero-point motion gives it, with an imaginary mode of 36i cm⁻¹ at W, which has 90% of its kinetic energy on Mn. In a magnet that may only mean that small shifts of the atoms put the electrons in another state, or in a metal that the functional overstates the moments."]}, "run_times": {"this_calculation": ["PBEsol single point, 10 runs (4 atoms, spin-polarised): from 2 s (196 k-points) to 11 s (864 k-points) on 4 vCPUs, summing to 52 s.", "PBEsol single point, 30 runs (16 atoms, spin-polarised): from 15 s (192 k-points) to 94 s (216 k-points) on 16 vCPUs, summing to 22 min.", "PBEsol relaxation (4 atoms, 256 k-points, spin-polarised, 5 steps): 18 s on 4 vCPUs (Intel Xeon).", "The learned potential PET-OMat, relaxation, and quasi-harmonic phonons in supercells (2-atom unit cell): 29 s on 4 vCPUs (Intel Xeon).", "Together these used 5.9 vCPU-hours."]}}